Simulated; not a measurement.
{"formula": "Ge2Br3F", "space_group": "C2/m", "property": "effective masses", "method": {"name": "r²SCAN+rVV10 without spin–orbit coupling or phonons, as the bare bands' conductivity masses, averaged over each edge's carriers at 300 K", "program": "The DFT code and BoltzTraP2 26.3.1", "known_error": "In our tests against HSE06 with spin–orbit coupling, r²SCAN's mean masses were 8% off for the electrons of 12 semiconductors and 13% off for the holes of nine, which were mostly too light."}, "notes": ["A carrier's mass is the harmonic mean over directions.", "The distance to the next band is the least at one k-point, among the states within 0.1 eV of the edge.", "Coordinates of k are in the reciprocal axes of the conventional cell.", "The remaining notes are on the crystal's structure and ground state.", "The gap of a halide in r²SCAN+rVV10 is typically 25 to 35% too narrow, by our tests."], "caution": "The crystal's structure or ground state is in some doubt; see the notes after the results.", "structure": {"cell": {"a": 21.256, "b": 3.927, "c": 8.977, "beta": 112.41}, "sites": [["Ge", "4i", 0.0966, 0, 0.3282], ["Ge", "4i", 0.3603, 0, 1.0118], ["Br", "4i", 0.0294, 0, 0.8093], ["Br", "4i", 0.2218, 0, 0.1596], ["Br", "4i", 0.403, 0, 0.4744], ["F", "4i", 0.4013, 0, 0.8652]], "relaxed_in": "r²SCAN+rVV10", "starting_structure": "a calculated one from the Alexandria database"}, "values": {"electron_mass_mₑ": 0.61, "electron_masses_by_direction_mₑ": {"along b": 0.31, "at 2° from [10−1]": 0.98, "at 21° from the normal to the ab plane": 1.4}, "electron_density_of_states_mass_mₑ": 0.71, "effective_density_of_conduction_states_at_300_K_per_cm3": 1.5e+19, "conduction_bottom_at": "Γ", "distance_to_the_next_conduction_band_eV": 0.32, "hole_mass_mₑ": 2.3, "hole_masses_by_direction_mₑ": {"along b": 1.5, "at 5° from the normal to the bc plane": 2.0, "at 5° from c": 8.0}, "hole_density_of_states_mass_mₑ": 4.3, "effective_density_of_valence_states_at_300_K_per_cm3": 2.3e+20, "valence_top_at": "near k = (0, 0.13, 0.5)", "distance_to_the_next_valence_band_eV": 0.0}, "ground_state": {"method": "r²SCAN+rVV10", "program": "dft", "energy_above_hull_meV_per_atom": 72, "magnetic_order": "none"}, "notes_on_the_results": {"notes": ["The remaining notes are on the crystal's structure and ground state.", "The crystal's relaxation moved far from the starting structure."]}, "run_times": {"this_property": ["r²SCAN+rVV10 single point with band energies, 5 runs (12 atoms, 36 k-points): from 10 s (bands at 256 k-points) to 16 s (bands at 320 k-points) on 16 vCPUs, summing to 63 s.", "BoltzTraP2, band interpolation and Boltzmann transport (12 atoms, 5 bands, 558 irreducible k-points): 4 s on 4 vCPUs (AMD EPYC).", "Together these used 17 vCPU-minutes."]}}